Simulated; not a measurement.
{"formula": "Ca2Ir4AlGe3", "space_group": "P-4m2", "property": "Mössbauer parameters", "of": {"nucleus": "193Ir"}, "method": {"name": "r²SCAN", "program": "dft", "known_error": "These runs use's own PAW data, which differ from the ground state's."}, "notes": ["Spin–orbit coupling is left out, which can move the gradients at and beside Ir. In our tests it moved some heavy elements' by next to nothing, and Bi's in Bi₂Se₃ by over half."], "values": {"sites": {"Ir1": {"isomer_shift_mm_per_s": -0.42, "quadrupole_splitting_mm_per_s": 2.83, "Vzz_1e21_V_per_m2": 18.3, "asymmetry": 0, "Vzz_axis": "along c"}, "Ir2": {"isomer_shift_mm_per_s": -0.43, "quadrupole_splitting_mm_per_s": 2.84, "Vzz_1e21_V_per_m2": 18.4, "asymmetry": 0, "Vzz_axis": "along c"}, "Ir3": {"isomer_shift_mm_per_s": 1.18, "quadrupole_splitting_mm_per_s": -2.57, "Vzz_1e21_V_per_m2": -15.9, "asymmetry": 0.53, "Vzz_axis": "along c (towards a neighbouring Ge)"}}, "mean_isomer_shift_mm_per_s": 0.37}, "structure": {"cell": {"a": 4.144, "c": 10.407}, "sites": [["Ca", "2g", 0, 0.5, 0.2454], ["Ir", "1a", 0, 0, 0], ["Ir", "1b", 0.5, 0.5, 0], ["Ir", "2g", 0, 0.5, 0.6337], ["Al", "1c", 0.5, 0.5, 0.5], ["Ge", "1d", 0, 0, 0.5], ["Ge", "2g", 0, 0.5, 0.8716]], "relaxed_in": "r²SCAN", "starting_structure": "a calculated one from the Alexandria database"}, "ground_state": {"method": "r²SCAN", "program": "dft", "energy_above_hull_meV_per_atom": 37, "magnetic_order": "none"}, "notes_on_the_results": {"notes": ["The parameters are for atoms at rest. Velocities are for the γ ray of 73 keV. The splitting has the sign of eQVzz, for the ground level's tabulated quadrupole moment Q of +751 mb (Stone, IAEA, INDC(NDS)-0833, 2021). A site's number counts its element's sites in the structure's order.", "By Löwdin's projections in the DFT code, Ir1's d orbitals hold 8.13 electrons, and dxy + dx²−y² − (dxz + dyz)/2 − dz² is −0.22, with z along the axis of Vzz; Ir2's d orbitals hold 8.12 electrons, and dxy + dx²−y² − (dxz + dyz)/2 − dz² is −0.21, with z along the axis of Vzz; Ir3's d orbitals hold 8.26 electrons, and dxy + dx²−y² − (dxz + dyz)/2 − dz² is +0.11, with z along the axis of Vzz. These counts move charge from anions to cations, so they compare only between sites with like neighbours, and to about 0.03 electron. A positive imbalance makes Vzz more positive, but uneven p orbitals, which aren't counted, often outweigh it.", "The isomer shift is against Ir metal, from the density at the nucleus by a straight line that is fitted to the measured shifts of 7 sites. So few sites make the known error itself unsure, and five of them are complex ions, which we calculated in salts of our own choice."]}, "run_times": {"this_property": ["r²SCAN single point with electric field gradients (10 atoms, 2,250 k-points): 1.9 min on 4 vCPUs (Intel Xeon).", "r²SCAN single point with electric field gradients on a coarser k-mesh as a check (10 atoms, 1,014 k-points): 1.8 min on 4 vCPUs (Intel Xeon).", "r²SCAN single point (10 atoms, 486 k-points): 60 s on 4 vCPUs (Intel Xeon).", "Together these used 19 vCPU-minutes."]}}